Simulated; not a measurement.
{"formula": "V2AuN", "space_group": "R-3m", "property": "altermagnetism and spin splitting", "method": {"name": "r²SCAN", "program": "dft", "known_error": "Its classing of a given order agreed with a second analysis for all 137 antiferromagnets in our tests, so it is as sure as the calculated order and structure."}, "notes": ["In the calculated order, spins are opposed in all of the V–V pairs at 2.68 Å and in none at 2.95 Å. The real crystal's pattern can be another.", "The values leave out spin–orbit coupling.", "The remaining notes are on the crystal's structure and ground state.", "r²SCAN can give a metal moments that are too large, or that the real one lacks, and can choose the wrong order."], "values": {"is_altermagnet": false, "largest_spin_moment_within_a_sphere_μB": 0.76}, "structure": {"cell": {"a": 2.951, "c": 19.642}, "sites": [["V", "6c", 0, 0, 0.2192], ["Au", "3a", 0, 0, 0], ["N", "3b", 0, 0, 0.5]], "relaxed_in": "r²SCAN", "starting_structure": "a calculated one from the Alexandria database"}, "ground_state": {"method": "r²SCAN", "program": "dft", "energy_above_hull_meV_per_atom": 72, "magnetic_order": "antiferromagnetic"}, "notes_on_the_results": {"notes": ["It isn't an altermagnet, since a translation takes one spin's atoms to the other's, which makes the two spins' bands the same at every k-point. None of the orders that were searched is one."]}}